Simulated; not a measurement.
{"formula": "NiRh5Al4", "space_group": "P4/mmm", "property": "plasma frequency and Fermi velocity", "method": {"name": "r²SCAN", "program": "The DFT code and BoltzTraP2 26.3.1", "known_error": "In our tests on 28 metals, its plasma frequencies missed the measured ones by 13% in the median and were mostly too high, most of all in the magnets Fe and FeSn, at 1.7 and 2.6 times the measured."}, "notes": ["BoltzTraP2 interpolated the bands from 972 irreducible k-points. The sums over the Fermi surface are at 300 K, without spin–orbit coupling. The plasma frequency is Drude's, unscreened. All electrons are taken to have one mean free path λ, which isn't calculated. Correlations that make electrons heavier are left out.", "These are the figures of the magnetic order that is given, and can change much with that order.", "The remaining notes are on the crystal's structure and ground state.", "r²SCAN can give a metal moments that are too large, or that the real one lacks, and can choose the wrong order."], "caution": "The crystal's structure or ground state is in some doubt; see the notes after the results.", "structure": {"cell": {"a": 2.972, "c": 14.789}, "sites": [["Ni", "1a", 0, 0, 0], ["Rh", "1d", 0.5, 0.5, 0.5], ["Rh", "2h", 0.5, 0.5, 0.099], ["Rh", "2h", 0.5, 0.5, 0.2996], ["Al", "2g", 0, 0, 0.1945], ["Al", "2g", 0, 0, 0.3984]], "relaxed_in": "r²SCAN", "starting_structure": "a calculated one from the Alexandria database"}, "values": {"plasma_frequency_eV": 3.81, "rms_fermi_velocity_1e5_m_per_s": 4.85, "resistivity_times_mean_free_path_1e-16_ohm_m2": 20.7, "lowest_plasma_frequency_eV": 3.3, "highest_plasma_frequency_eV": 4.04, "resistivity_times_mean_free_path_along_best_axis_1e-16_ohm_m2": 17.3, "resistivity_times_mean_free_path_along_worst_axis_1e-16_ohm_m2": 33.5, "spin_polarisation_of_current_percent": 35}, "ground_state": {"method": "r²SCAN", "program": "dft", "energy_above_hull_meV_per_atom": 23, "magnetic_order": "ferromagnetic", "kind_of_order_is_decided_in_this_method": false}, "notes_on_the_results": {"notes": ["The plasma frequency is 4.04 eV in the ab plane and 3.30 along c, with a root mean square of 3.81.", "The resistivity times λ is 17.3 × 10⁻¹⁶ Ω m² in the ab plane and 33.5 along c, with a harmonic mean of 20.7.", "The mean plasma frequency is 3.13 eV for the majority spin and 2.16 eV for the minority spin, which add in squares. In these sums the two spins have 0.08 and 0.23 states per eV and atom, with root-mean-square velocities of 7.77 and 3.22 × 10⁵ m/s. With one relaxation time, the current's spin polarisation is 35%, in favour of the majority spin.", "The remaining notes are on the crystal's structure and ground state.", "The magnetic order is undecided, since the lowest states are too close to rank with confidence."]}, "run_times": {"this_property": ["r²SCAN single point with band energies, 8 runs (10 atoms, 784 k-points, spin-polarised): from 16 s (bands at 156 k-points) to 32 s (bands at 320 k-points) on 16 vCPUs (AMD EPYC), summing to 3.4 min.", "BoltzTraP2, band interpolation and Boltzmann transport, 4 runs (10 atoms): from 15 s (22 bands, 77 irreducible k-points) to 27 s (24 bands, 972 irreducible k-points) on 4 vCPUs (AMD EPYC), summing to 81 s.", "Together these used 59 vCPU-minutes."]}}